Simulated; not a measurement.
{"material": "amorphous La₇₄Al₂₀Zr₆ oxide", "nominal_atomic_percent": {"Al": 7.91, "La": 29.25, "O": 60.47, "Zr": 2.37}, "how_its_cells_were_made": "The learned potential PET-MAD-S 1.6 cooled 6 melts of about 101 atoms (starting temperature 3700 to 4200 K) at 81 to 92 K/ps, with its pressure corrected to DFT's, to 45% of their starting temperature, and then to 300 K in a few ps. VASP, in r²SCAN+rVV10 without spin, then relaxed each glass's atoms and volume at 0 K. Springs kept the hot anions from pairing. So fast a quench leaves more disorder than a real glass has, and the composition may really crystallise or unmix.", "cell": "Number 5 of 6. One cell's values scatter about the glass's.", "atoms_in_the_cell": {"Al": 8, "La": 30, "O": 61, "Zr": 2}, "structure": {"method": "A learned potential's quench, last relaxed in r²SCAN+rVV10 by our DFT code.", "cubic_cell_side_angstrom": 11.604, "positions_angstrom": {"Al": [[10.97, 7.92, 8.62], [3.6, 1.5, 10.55], [1.16, 7.63, 11.3], [3.19, 3.11, 1.67], [5.6, 11.56, 4.94], [2.07, 8.07, 3.64], [4.01, 6.24, 7.56], [8.99, 1.59, 0.88]], "La": [[7.93, 5.71, 7.88], [4.38, 8.91, 5.97], [0.94, 1.71, 7.67], [5.96, 2.52, 2.76], [2.48, 9.86, 9.45], [2.91, 1.3, 4.48], [8.05, 9.49, 7.33], [11.09, 10.04, 1.8], [9.19, 7.48, 10.98], [7.96, 5.14, 1.36], [6.14, 3.66, 10.26], [3.39, 10.63, 1.68], [10.02, 11.38, 9.75], [0.82, 1.41, 0.51], [10.06, 7.81, 4.53], [6.81, 9.09, 2.32], [3.85, 6.53, 1.37], [8.42, 2.24, 7.4], [5.59, 7.64, 9.98], [4.98, 3.55, 6.65], [0.78, 9.93, 6.19], [11.53, 5.49, 1.93], [2.57, 4.7, 9.92], [0.09, 5.41, 7.13], [2.38, 5.01, 4.8], [5.17, 0.29, 8.11], [8.87, 11.49, 4.23], [6.38, 6.28, 4.48], [9.22, 4.37, 4.71], [11.49, 2.08, 3.79]], "O": [[5.62, 10.71, 1.11], [2.59, 8.63, 0.03], [0.55, 11.02, 8.33], [1.2, 0.22, 2.41], [2.87, 2.83, 11.51], [4.49, 6.22, 5.85], [7.63, 2.75, 0.98], [9.78, 10.0, 5.76], [6.2, 6.86, 2.05], [5.06, 10.13, 9.78], [7.61, 11.31, 8.88], [6.35, 10.74, 6.29], [9.92, 0.84, 2.24], [9.34, 6.43, 2.66], [8.36, 0.2, 11.59], [10.27, 2.23, 11.37], [10.37, 1.79, 8.62], [5.34, 1.28, 10.66], [3.53, 8.57, 2.77], [6.72, 0.42, 3.71], [2.68, 0.12, 11.09], [4.42, 5.74, 10.88], [9.8, 4.2, 7.11], [3.24, 10.55, 7.26], [0.86, 0.5, 5.49], [7.38, 6.05, 10.58], [11.53, 11.06, 11.41], [3.79, 1.54, 2.23], [3.19, 2.0, 8.88], [7.13, 4.11, 6.21], [10.04, 5.09, 11.56], [2.57, 5.21, 7.5], [9.08, 9.52, 2.89], [3.83, 7.81, 8.27], [10.28, 3.68, 2.7], [11.29, 7.84, 6.92], [8.45, 6.6, 5.69], [6.82, 7.78, 8.03], [7.21, 4.34, 3.39], [6.39, 8.55, 4.53], [0.46, 3.88, 9.21], [10.14, 6.35, 8.96], [1.99, 6.41, 2.98], [8.31, 3.69, 9.39], [4.14, 10.88, 4.24], [5.25, 5.23, 8.4], [9.47, 1.95, 5.18], [9.72, 9.03, 9.17], [4.03, 3.48, 4.42], [4.54, 4.2, 1.7], [1.61, 3.37, 2.43], [6.19, 2.42, 8.27], [11.27, 7.9, 0.62], [7.32, 9.04, 11.3], [0.52, 8.91, 3.57], [4.91, 1.33, 5.82], [2.33, 8.13, 5.37], [1.27, 3.17, 5.72], [11.37, 5.65, 4.78], [0.83, 7.96, 9.59], [1.61, 5.95, 0.06]], "Zr": [[6.58, 10.96, 10.96], [10.21, 3.78, 10.03]]}}, "density": {"method": "The volume that VASP's r²SCAN+rVV10 gave after the learned potential's quench.", "known_error": "It was 4% from the measured density (root mean square) in 45 oxide glasses and dense films.", "g_per_cm3": 5.89}, "thermal_conductivity": {"method": "Calculated by the harmonic theory of Allen and Feldman, in r²SCAN+rVV10 without spin, by our plane-wave PAW DFT code. That relaxed the cell's atoms again at its volume, to 0.003 eV/Å, and found its force constants by perturbation theory, at 500 eV and Γ. They were interpolated to 4×4×4 wavevectors, with the long-ranged forces of the Born charges. A mode's diffusivity sums its couplings to the others by the heat flux, and we gave that sum's delta function a Gaussian's standard deviation of 0.88 meV, which is four spacings of the lower half of the modes. The modes have Bose–Einstein statistics, and the structure is frozen at every temperature. Anharmonicity, the long free paths of sound waves, any electrons' heat and a film's interfaces are left out.", "known_error": "It usually reads low, and it failed its check on films. For about 55 bulk oxide glasses at room temperature, it gave a median 0.8 of the measured value, and 0.65 to 1.1 for eight in ten. About a quarter of those were measured as diffusivities, which we multiplied by our own heat capacities. For 19 oxide and nitride films the median was 0.8 too, but that range was 0.5 to 1.6, and it predicted the changes between one laboratory's films no better than assuming none. In–Zn and In–Ga–Zn oxides read 0.45 to 0.75, and no oxide of Hf or Zr could be checked. Other temperatures are nearly unchecked, and the cold values can be much lower still, as Si₃N₄'s was at 100 K.", "cautions": ["Some of these results are doubtful; see the notes after them."], "at_300_k_w_per_m_k": 0.765, "along_x_y_and_z_at_300_k_w_per_m_k": [0.762, 0.756, 0.777], "by_temperature_w_per_m_k": {"100 K": 0.439, "150 K": 0.577, "200 K": 0.667, "250 K": 0.726, "300 K": 0.765, "400 K": 0.811, "500 K": 0.836, "600 K": 0.85}, "notes_on_the_results": {"cautions": ["In this cell, some interpolated modes away from Γ are imaginary, and are left out."]}}, "dielectric_response": {"method": "Perturbation theory in r²SCAN+rVV10 by our DFT code, on a shifted 2×2×2 mesh, with the ions' part from the harmonic modes at Γ. One soft mode can dominate that part in a cell.", "known_error": "These weren't themselves checked against measurements. In 356 oxide cells both constants were a median 2% above those of a method in VASP, whose static constant erred by about 25% against measured oxides. That one was 1.6 to 1.8 times too high for five of nine films with much La or Zr, and only 0.4 to 0.6 of the four highest measured constants, those of Nb₂O₅, SrTa₂O₆, LaLuO₃ and a bismuth borate.", "electronic_dielectric_constant": 4.14, "static_dielectric_constant": 25.5, "mean_born_charges_e": {"Al": 2.64, "La": 4.06, "O": -2.51, "Zr": 5.0}}, "run_times": ["r²SCAN+rVV10 relaxation, perturbation theory with a field and Allen–Feldman sums in our DFT code (101 atoms): 733 s on 16 vCPUs (AMD EPYC)."]}